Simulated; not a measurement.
{"formula": "Bi2O3", "space_group": "Pccn", "property": "point defect", "of": {"defect": "Cl on O's site", "site": ["O", "8e", 0.1256, 0.0575, 0.8343]}, "method": {"name": "HSE06 supercell at one k-point, with the atoms held where r²SCAN left them after a search in PBEsol, and corrected for its size", "program": "VASP 6.6.1, with our DFT code for the band gap and the permittivities, and pydefect 0.10.1 for the correction", "known_error": "Twenty donors' levels were 0.13 eV from measured ones on average, but the eight deeper than 0.1 eV were 0.3 off and the worst 1.2."}, "notes": ["Only the nearest neighbours are listed, so longer bonds may be left out."], "caution": "Some of these results are doubtful; see the notes after them.", "values": {"host_band_gap_eV": 3.27, "stable_charges": [1, 0, -1], "transition_levels": [{"charges": "+1/0", "above_valence_band_eV": 2.74, "below_conduction_band_eV": 0.54}, {"charges": "0/-1", "above_valence_band_eV": 2.81, "below_conduction_band_eV": 0.46}]}, "structure": {"cell": {"a": 5.118, "b": 12.689, "c": 5.602}, "sites": [["Bi", "8e", 0.0418, 0.1261, 0.1823], ["O", "4c", 0.25, 0.25, 0.4902], ["O", "8e", 0.1256, 0.0575, 0.8343]], "relaxed_in": "r²SCAN", "starting_structure": "a measured one from the Crystallography Open Database"}, "ground_state": {"method": "r²SCAN", "program": "our DFT code", "energy_above_hull_meV_per_atom": 0, "magnetic_order": "none"}, "notes_on_the_results": {"notes": ["Charges from +1 to −1 were calculated, in a supercell of 80 atoms whose images lie 11.2 Å apart. There, at one mean-value k-point, away from Γ, VASP relaxed ten defect structures with PBEsol, and then, with r²SCAN, the best at each charge that the defect held. A relaxation stops, often at its first step in the second functional, once it is predicted to gain under 4 meV more in the first or 8 meV in the second, and that gain is counted. One that runs out of steps may have up to 50 meV left. The size correction (after Kumagai and Oba) uses a static permittivity of 15 to 63 by axis. Of two sites it is on the one that is lowest at a charge of +1, by 0.39 eV in PBEsol. Its other charges were started only there, and on another site its levels may differ.", "VASP then ran HSE06 on four of the defect's structures and on the perfect cell, with the atoms held. Those are the states that were stable in r²SCAN or might become so, and the hybrid hasn't tested any other charge. The valence-band top is the perfect cell's highest level, moved by r²SCAN's step from its k-point to the true top, and the gap of 3.3 eV is HSE06's by our DFT code. These values leave out spin–orbit coupling, which narrows the ground state's gap by 0.09 eV.", "As the Fermi level rises through the gap, the defect's charge goes from +1 to 0, then −1. (+1/0) lies 2.74 eV above the valence-band top and 0.54 eV below the conduction-band bottom. (0/−1) lies 2.81 eV above the valence-band top and 0.46 eV below the conduction-band bottom.", "Counting from the valence-band top, the study from r²SCAN's energies, in the same gap, has (+1/0) at 2.45 eV; (0/−1) unsettled at 2.94 eV. That study's energy at a charge of 0 isn't plain r²SCAN's, whose self-interaction tends to spread a carrier. The trapped electron's energy is taken from its orbital, as calculated in the same structure without that carrier.", "At a charge of +1, it has 3 Bi at 2.57 to 2.93 Å and 5 O at 2.89 to 3.10 Å, where O had 3 Bi at 2.09 to 2.48 Å and 5 O at 2.67 to 3.18 Å, and lies 0.7 Å off the site. At a charge of 0, with one unpaired electron and 63% of the atoms' spin on one Bi, it has 5 Bi at 2.87 to 3.17 Å and 6 O at 2.94 to 3.49 Å, where O had 3 Bi at 2.09 to 2.48 Å and 6 O at 2.67 to 3.18 Å, and lies 0.7 Å off the site. At a charge of −1, it has 5 Bi at 2.83 to 3.25 Å and 5 O at 2.90 to 3.25 Å, where O had 3 Bi at 2.09 to 2.48 Å and 5 O at 2.67 to 3.18 Å, and lies 0.8 Å off the site, and one O atom has moved 1.0 Å off its site.", "With self-interaction taken out, the study in r²SCAN traps an electron 0.82 eV from the conduction-band bottom, at a charge of 0. Methods can differ by half an eV or more on such a carrier, even on one structure.", "The charge 0 is stable by only 0.03 eV, which is within this method's error, so it may not be stable at all. In such a compound of Bi, HSE06's gap may be too wide as well as too narrow, and the levels' depths err with it.", "Another form of this crystal is 3 meV per atom lower, so this one may be unstable to a distortion that this supercell can't hold.", "The remaining notes are on the crystal's structure and ground state.", "Without spin–orbit coupling, a wide gap in r²SCAN of an oxide of Bi is typically within about 10% of the measured edge of absorption."]}, "run_times": {"this_property": ["Our DFT code, r²SCAN single point (20 atoms, 24 k-points): 14 s on 4 vCPUs (AMD EPYC).", "Our DFT code, HSE06 single point (20 atoms, 24 k-points): 51 s on 16 vCPUs (AMD EPYC).", "Our DFT code, r²SCAN single point with band energies (20 atoms, 64 k-points, bands at 4 k-points): 18 s on 4 vCPUs (AMD EPYC).", "Our DFT code, r²SCAN DFPT Γ-point phonons, permittivity and Born charges with their ground state (20 atoms, 48 k-points, further k-points of its own for the field's response): 1.7 min on 16 vCPUs (AMD EPYC).", "Our DFT code, r²SCAN DFPT Γ-point phonons with their ground state (20 atoms, 168 k-points): 2.4 min on 16 vCPUs (AMD EPYC).", "pydefect, finite-size charge corrections, 17 runs: 2 to 3 s each on 4 vCPUs, summing to 39 s.", "Its runs, timed or not, include those on the perfect crystal, and the semilocal search for the defect's structures."]}}